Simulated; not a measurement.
{"formula": "FeNiCu2", "space_group": "R3m", "property": "relaxed structure and formation energy", "method": {"name": "r²SCAN", "program": "dft", "known_error": "On magnetic metals in our tests, it missed measured formation enthalpies by 0.08 eV per atom and volumes by 2% on average. Its competing phases and elements may have used any of our builds. Put on one zero, their energies agreed within 0.13 meV per atom in nine of ten, but about one magnetic run in fifty ended in another state."}, "notes": ["A learned potential took the relaxation's first steps, and DFT finished it. No distortion of lower symmetry was looked for, except any that an order of spins or orbitals brings, so the crystal may be unstable against one.", "The hull is built from a list of measured and predicted phases of these elements, in the same method. Most of those were relaxed by a learned potential and then loosely by DFT, which in a few left the potential's cell as it was.", "In our tests the cohesive energies of 22 transition metals missed by 0.4 eV per atom on average, and a compound carries its elements' errors in proportion.", "The states at the Fermi level are averaged over about 0.1 eV.", "A label such as Cu1 counts that element's sites, in the structure's order.", "The formation energy is relative to ferromagnetic bcc Fe, ferromagnetic fcc Ni and fcc Cu.", "Our list of phases has no other structure of this formula, so none was compared.", "r²SCAN puts the magnetic metals Cr, Fe and Co too low in energy beside many of their compounds, so one that has been made can seem unstable, most of all where that element is among its competing phases. In our tests, the formation energies of CoSb, Co₂P, Zr₂Co, HfCo₂, FeGe, FeSi and Cr₃Si lay about 0.1 to 0.2 eV per atom above measured ones, but those of Pt's alloys with Cr or Fe (CrPt₃, FePt, FePt₃ and Fe₃Pt) lay about as far below.", "r²SCAN can give a metal moments that are too large, or that the real one lacks, and can choose the wrong order."], "caution": "Some of these results are doubtful; see the notes after them.", "structure": {"cell": {"a": 2.515, "c": 24.843}, "sites": [["Fe", "3a", 0, 0, 0], ["Ni", "3a", 0, 0, 0.2526], ["Cu", "3a", 0, 0, 0.5028], ["Cu", "3a", 0, 0, 0.7526]], "relaxed_in": "r²SCAN", "before_relaxation": {"source": "a calculated one from the Alexandria database", "space_group": "R3m", "cell": {"a": 2.527, "c": 25.101}, "sites": [["Fe", "3a", 0, 0, 0], ["Ni", "3a", 0, 0, 0.2531], ["Cu", "3a", 0, 0, 0.5033], ["Cu", "3a", 0, 0, 0.7519]]}}, "values": {"formation_energy_eV_per_atom": 0.042, "energy_above_hull_meV_per_atom": 94, "cohesive_energy_eV_per_atom": 4.24, "band_gap_eV": 0.0, "states_at_fermi_level_per_eV_per_atom": 0.56, "unenhanced_sommerfeld_coefficient_mJ_per_K2_per_mol_of_atoms": 1.32, "density_g_per_cm3": 8.85, "volume_Å3_per_atom": 11.34, "magnetic_order": "antiferromagnetic", "kind_of_order_is_decided_in_this_method": false, "net_moment_μB_per_formula_unit": 0.0, "dimensions_of_bonding": 3, "is_polar": true, "nearest_neighbours_Å": {"Fe–Ni": 2.48, "Cu–Cu": 2.51}, "neighbours": {"Fe": "3 Ni at 2.48 Å, 6 Fe at 2.51 Å and 3 Cu at 2.58 Å [cuboctahedron]", "Ni": "3 Fe at 2.48 Å, 6 Ni at 2.51 Å and 3 Cu at 2.52 Å [cuboctahedron]", "Cu1": "9 Cu (6 at 2.51 and 3 at 2.53 Å) and 3 Ni at 2.52 Å [cuboctahedron]", "Cu2": "9 Cu (6 at 2.51 and 3 at 2.53 Å) and 3 Fe at 2.58 Å [cuboctahedron]"}, "lowest_mixture_of_other_formulas": [{"formula": "FeNi", "space_group": "P4/mmm", "share_of_atoms": 0.5, "formation_energy_eV_per_atom": -0.105, "structure_is_from": "the Materials Project"}, {"formula": "Cu", "share_of_atoms": 0.5}], "energy_above_that_mixture_meV_per_atom": 94}, "notes_on_the_results": {"notes": ["The magnetic order is undecided, since the lowest states are too close to rank with confidence."]}, "run_times": {"relaxation_and_ground_state": ["The learned potential PET-OMat, first guess at the structure, which DFT may not use (4 atoms): 9 s on 4 vCPUs (Intel Xeon).", "r²SCAN single point, 10 runs: from 7 s (4 atoms, 200 k-points, spin-polarised) to 98 s (8 atoms, 392 k-points, spin-polarised, light settings) on 4 vCPUs (Intel Xeon), summing to 5.6 min.", "r²SCAN single point, 5 runs (spin-polarised): from 49 s (8 atoms, 2,700 k-points) to 81 s (16 atoms, 400 k-points, light settings) on 16 vCPUs (Intel Xeon), summing to 4.9 min.", "r²SCAN relaxation (4 atoms, 1,024 k-points, spin-polarised, 6 steps): 24 s on 4 vCPUs (Intel Xeon).", "r²SCAN relaxation, 4 runs (spin-polarised): from 43 s (8 atoms, 2,700 k-points, 5 steps) to 82 s (8 atoms, 432 k-points, 7 steps) on 16 vCPUs (Intel Xeon), summing to 4.0 min.", "r²SCAN single point with band energies (8 atoms, 2,700 k-points, bands at 266 k-points, spin-polarised): 60 s on 16 vCPUs (Intel Xeon).", "Together these used 3.1 vCPU-hours."]}}